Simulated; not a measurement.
{"material": "Sn(100) on HfSiO₄(100) (zircon structure)", "family": "metal films on oxides and halides", "design": {"metal": "Sn(100)", "substrate": "HfSiO4(100)"}, "interface": "Sn(100) on HfSiO₄(100) (zircon structure)", "metal_structure": "β-tin", "model": "A clean film on a clean face, at 0 K. It is strained to a common cell with at least six of its atoms to a layer, and never to a smaller one or a multiple of that, even where the two lattices match, so it usually meets the face at many different sites. The work of adhesion is the work to part them, or twice the metal's surface energy if that is less. The contact angle follows from it by the Young–Dupré equation.", "method": "r²SCAN+rVV10 with PAW at 450 eV, in the DFT code. The learned potential PET-MAD searched for the face's reconstruction and the film's placing, and DFT relaxed the lowest that it found, with the ceramic's lower half held and the film's outer layers rigid. There is no dipole correction. Each material's crystal and surface energy, and an insulator's band edges, were calculated once beforehand, and aren't among this design's timed runs.", "check_against_measurements": {"summary": "The work of adhesion was compared with published wetting, mostly read at second hand (Harding 1970, Ogino 1973, Li 1992, Gladkikh 2015, and others). Nearly all is of liquid drops, whose works were divided by 0.78, the median ratio of the liquids' measured tensions to the calculated surface energies. On 46 pairs, changes were 0.73 J/m² off, against 0.84 for predicting none, but changes of substrate alone were no better than predicting none, and Fe, Co and Ni on silica came out about 1 J/m² too low. So the least change is supported only for a change of metal. A single contact angle, fitted to all pairs, does better, at 0.60. Pairs that reacted in the laboratory were left out, though some are allowed here, such as Ti on MgO. The angle was not scored, and the height and the barrier are unchecked. Three pairs that were found later, on Y₂O₃ and BaTiO₃, were missed by 0.4 to 0.6 J/m², and leave those figures nearly as they are. Only 16 of the listed crystals were compared, so the rest are unchecked, as are films of Sb, Bi and compounds.", "properties": {"work of adhesion": {"bar": "missed, with an error in a change of 0.73 J/m² where at most 0.45 was allowed, and 73% of signs right where 80% were needed", "least_change_taken_as_resolved": "0.8 J/m²"}}, "failed": {"a work of adhesion's change between two substrates": "an error in a change of 0.68 J/m², against a bar of 0.45 and 0.60 for predicting no change"}}, "known_limit": "The work to part is the strained film's, while the metal's surface energy is the unstrained one. The contact angle, the cap on the work of adhesion and any interface energy therefore mix the two, and may be biased where the strain changes the film's area by over 5%, as it does in this cell. The size of that bias wasn't calculated.", "warnings": ["To fit the cell, the film is strained by over 7% in one direction, far more than a thick film would hold. The work to part is that strained film's, while the metal's surface energy, which sets the contact angle and caps the work of adhesion, is the unstrained one."], "caution": "Some of these results are doubtful; see the notes after them.", "work_of_adhesion_J_per_m2": 0.7, "work_to_part_J_per_m2": 0.7, "work_to_part_before_sides_relax_J_per_m2": 0.94, "work_to_part_by_PET_MAD_J_per_m2": 0.35, "given_back_as_sides_relax_J_per_m2": {"film": 0.04, "ceramic": 0.2}, "contact_angle_degrees": 80, "metal_surface_energy_J_per_m2": 0.59, "ceramic_surface_energy_mean_of_both_faces_J_per_m2": 1.37, "first_layer_above_highest_ceramic_atom_angstrom": 2.18, "first_layer_to_nearest_ceramic_atom": {"Sn–O": {"least_angstrom": 2.31, "mean_angstrom": 2.84, "film_atoms": 8, "film_atoms_near_the_least": 4, "near_means_within_angstrom": 0.35}, "Sn–Hf": {"least_angstrom": 3.35, "mean_angstrom": 3.74, "film_atoms": 8, "film_atoms_near_the_least": 4, "near_means_within_angstrom": 0.35}, "Sn–Si": {"least_angstrom": 3.53, "mean_angstrom": 3.73, "film_atoms": 8, "film_atoms_near_the_least": 5, "near_means_within_angstrom": 0.35}}, "in_the_top_angstrom_of_a_cell_of_the_bare_face": "2 O", "area_angstrom2": 78.3, "film_principal_strains": [0.0831, -0.0233], "angle_as_laid_between_film_shortest_in_plane_bond_and_face_shortest_repeat_degrees": 42.5, "k_mesh": [4, 2, 1], "electron_barrier_with_HSE06_edges_eV": 2.64, "ceramic_HSE06_gap_on_its_mesh_eV": 7.3, "barrier_range_over_the_middle_atoms_eV": 0.37, "barrier_definition": "The bulk's HSE06 conduction edge, lined up on the electrostatic potential at the slab's middle atoms, less the slab's r²SCAN+rVV10 Fermi level. The range is the span of those atoms' line-ups. That span is between single sites of a thin, relaxed slab, and isn't the mean's error. In 173 test designs the innermost atoms alone moved the mean by at most about 0.25 eV.", "bulk_HSE06_and_r2SCAN_edges_seconds_on_16_CPUs": 36, "structure_relaxed_by_PET_MAD": {"cell_angstrom": [[0.0, 6.567, 0.0], [-11.928, 0.0, 0.0], [0.0, 0.0, 30.892]], "elements": ["O", "O", "O", "O", "Hf", "Hf", "Si", "Si", "O", "O", "O", "O", "Hf", "Hf", "Si", "Si", "O", "O", "O", "O", "O", "O", "O", "O", "O", "O", "O", "O", "Hf", "Hf", "Si", "Si", "O", "O", "O", "O", "Hf", "Hf", "Si", "Si", "O", "O", "O", "O", "O", "O", "O", "O", "O", "O", "O", "O", "Hf", "Hf", "O", "O", "Si", "Si", "O", "O", "Hf", "Hf", "Si", "Si", "O", "O", "O", "O", "O", "O", "O", "O", "Sn", "Sn", "Sn", "Sn", "Sn", "Sn", "Sn", "Sn", "Sn", "Sn", "Sn", "Sn", "Sn", "Sn", "Sn", "Sn", "Sn", "Sn", "Sn", "Sn", "Sn", "Sn", "Sn", "Sn", "Sn", "Sn", "Sn", "Sn", "Sn", "Sn", "Sn", "Sn"], "positions_angstrom": [[-3.484, 1.641, 5.5], [-9.448, 1.641, 5.5], [-2.481, 4.925, 5.5], [-8.445, 4.925, 5.5], [-0.808, 4.925, 6.723], [-6.773, 4.925, 6.723], [-2.275, 1.642, 6.557], [-8.239, 1.642, 6.557], [-1.126, 2.825, 6.553], [-7.09, 2.825, 6.553], [-1.126, 0.458, 6.553], [-7.09, 0.458, 6.553], [-5.156, 1.642, 6.723], [-11.121, 1.642, 6.723], [-3.69, 4.925, 6.557], [-9.654, 4.925, 6.557], [-4.838, 6.108, 6.553], [-10.803, 6.108, 6.553], [-4.839, 3.742, 6.553], [-10.803, 3.742, 6.553], [-3.259, 1.642, 7.901], [-9.224, 1.642, 7.901], [-2.705, 4.925, 7.901], [-8.669, 4.925, 7.901], [-0.346, 4.925, 8.747], [-6.311, 4.925, 8.747], [-5.618, 1.642, 8.747], [-11.582, 1.642, 8.747], [-3.728, 1.642, 9.956], [-9.692, 1.642, 9.956], [-5.218, 4.925, 9.956], [-11.183, 4.925, 9.956], [-4.144, 6.139, 9.956], [-10.108, 6.139, 9.956], [-4.144, 3.711, 9.956], [-10.108, 3.711, 9.956], [-2.236, 4.925, 9.956], [-8.201, 4.925, 9.956], [-0.745, 1.642, 9.956], [-6.71, 1.642, 9.956], [-1.82, 2.856, 9.956], [-7.784, 2.856, 9.956], [-1.82, 0.427, 9.956], [-7.784, 0.427, 9.956], [-0.321, 4.928, 11.194], [-6.286, 4.927, 11.192], [-5.641, 1.644, 11.192], [-11.608, 1.644, 11.194], [-3.299, 1.643, 12.051], [-9.265, 1.642, 12.053], [-2.663, 4.927, 12.055], [-8.629, 4.93, 12.053], [-0.762, 4.929, 13.217], [-6.729, 4.93, 13.214], [-1.144, 2.849, 13.31], [-7.104, 2.849, 13.302], [-2.247, 1.645, 13.303], [-8.206, 1.645, 13.298], [-1.139, 0.445, 13.313], [-7.102, 0.445, 13.307], [-5.198, 1.644, 13.212], [-11.165, 1.646, 13.218], [-3.72, 4.928, 13.302], [-9.679, 4.928, 13.307], [-4.822, 6.13, 13.304], [-10.784, 6.131, 13.314], [-4.824, 3.727, 13.311], [-10.786, 3.728, 13.311], [-3.375, 1.644, 14.465], [-9.33, 1.649, 14.465], [-2.592, 4.933, 14.467], [-8.549, 4.929, 14.465], [-3.039, 8.24, 16.741], [-0.084, 8.224, 16.554], [-5.942, 4.938, 16.566], [-8.888, 11.536, 16.753], [-5.982, 8.325, 16.568], [-2.927, 11.533, 16.707], [-8.994, 8.239, 16.703], [-11.84, 5.009, 16.556], [-3.112, 9.814, 19.587], [-0.426, 4.85, 19.464], [-6.434, 8.14, 19.464], [-9.107, 6.518, 19.593], [-2.817, 6.748, 19.593], [-11.505, 8.403, 19.458], [-5.49, 5.153, 19.464], [-8.829, 10.015, 19.586], [-3.354, 6.436, 22.458], [-0.372, 8.078, 22.458], [-6.336, 4.795, 22.458], [-9.318, 9.72, 22.458], [-5.591, 8.489, 22.458], [-2.608, 10.13, 22.458], [-8.573, 6.847, 22.458], [-11.555, 5.205, 22.458], [-3.354, 9.72, 25.392], [-0.372, 4.795, 25.392], [-6.336, 8.078, 25.392], [-9.318, 6.436, 25.392], [-2.609, 6.847, 25.392], [-11.555, 8.489, 25.392], [-5.591, 5.205, 25.392], [-8.573, 10.13, 25.392]]}, "structure_relaxed_by_DFT": {"cell_angstrom": [[0.0, 6.567, 0.0], [-11.928, 0.0, 0.0], [0.0, 0.0, 30.892]], "elements": ["O", "O", "O", "O", "Hf", "Hf", "Si", "Si", "O", "O", "O", "O", "Hf", "Hf", "Si", "Si", "O", "O", "O", "O", "O", "O", "O", "O", "O", "O", "O", "O", "Hf", "Hf", "Si", "Si", "O", "O", "O", "O", "Hf", "Hf", "Si", "Si", "O", "O", "O", "O", "O", "O", "O", "O", "O", "O", "O", "O", "Hf", "Hf", "O", "O", "Si", "Si", "O", "O", "Hf", "Hf", "Si", "Si", "O", "O", "O", "O", "O", "O", "O", "O", "Sn", "Sn", "Sn", "Sn", "Sn", "Sn", "Sn", "Sn", "Sn", "Sn", "Sn", "Sn", "Sn", "Sn", "Sn", "Sn", "Sn", "Sn", "Sn", "Sn", "Sn", "Sn", "Sn", "Sn", "Sn", "Sn", "Sn", "Sn", "Sn", "Sn", "Sn", "Sn"], "positions_angstrom": [[-3.484, 1.641, 5.5], [-9.448, 1.641, 5.5], [-2.481, 4.925, 5.5], [-8.445, 4.925, 5.5], [-0.808, 4.925, 6.723], [-6.773, 4.925, 6.723], [-2.275, 1.642, 6.557], [-8.239, 1.642, 6.557], [-1.126, 2.825, 6.553], [-7.09, 2.825, 6.553], [-1.126, 0.458, 6.553], [-7.09, 0.458, 6.553], [-5.156, 1.642, 6.723], [-11.121, 1.642, 6.723], [-3.69, 4.925, 6.557], [-9.654, 4.925, 6.557], [-4.838, 6.108, 6.553], [-10.803, 6.108, 6.553], [-4.839, 3.742, 6.553], [-10.803, 3.742, 6.553], [-3.259, 1.642, 7.901], [-9.224, 1.642, 7.901], [-2.705, 4.925, 7.901], [-8.669, 4.925, 7.901], [-0.346, 4.925, 8.747], [-6.311, 4.925, 8.747], [-5.618, 1.642, 8.747], [-11.582, 1.642, 8.747], [-3.728, 1.642, 9.956], [-9.692, 1.642, 9.956], [-5.218, 4.925, 9.956], [-11.183, 4.925, 9.956], [-4.144, 6.139, 9.956], [-10.108, 6.139, 9.956], [-4.144, 3.711, 9.956], [-10.108, 3.711, 9.956], [-2.236, 4.925, 9.956], [-8.201, 4.925, 9.956], [-0.745, 1.642, 9.956], [-6.71, 1.642, 9.956], [-1.82, 2.856, 9.956], [-7.784, 2.856, 9.956], [-1.82, 0.427, 9.956], [-7.784, 0.427, 9.956], [-0.333, 4.926, 11.172], [-6.3, 4.926, 11.169], [-5.628, 1.643, 11.17], [-11.595, 1.642, 11.172], [-3.293, 1.642, 12.01], [-9.259, 1.644, 12.008], [-2.668, 4.926, 12.008], [-8.635, 4.928, 12.01], [-0.765, 4.924, 13.229], [-6.731, 4.929, 13.225], [-1.146, 2.848, 13.26], [-7.108, 2.849, 13.254], [-2.246, 1.643, 13.266], [-8.205, 1.644, 13.255], [-1.145, 0.438, 13.269], [-7.106, 0.439, 13.256], [-5.197, 1.64, 13.224], [-11.164, 1.646, 13.23], [-3.723, 4.925, 13.255], [-9.682, 4.926, 13.265], [-4.819, 6.132, 13.25], [-10.782, 6.132, 13.265], [-4.822, 3.721, 13.257], [-10.783, 3.722, 13.263], [-3.376, 1.641, 14.421], [-9.33, 1.642, 14.415], [-2.599, 4.92, 14.415], [-8.554, 4.924, 14.421], [-3.031, 8.234, 16.756], [-0.069, 8.14, 16.477], [-5.945, 4.858, 16.481], [-8.901, 11.534, 16.752], [-5.985, 8.398, 16.488], [-2.935, 11.521, 16.7], [-8.993, 8.239, 16.701], [-11.862, 5.125, 16.476], [-3.146, 9.772, 19.545], [-0.465, 4.829, 19.364], [-6.454, 8.112, 19.37], [-9.116, 6.492, 19.547], [-2.813, 6.765, 19.546], [-11.467, 8.432, 19.364], [-5.478, 5.152, 19.364], [-8.789, 10.053, 19.543], [-3.354, 6.432, 22.391], [-0.372, 8.073, 22.391], [-6.336, 4.79, 22.391], [-9.318, 9.715, 22.391], [-5.591, 8.484, 22.391], [-2.609, 10.125, 22.391], [-8.573, 6.842, 22.391], [-11.555, 5.2, 22.391], [-3.354, 9.715, 25.325], [-0.372, 4.79, 25.325], [-6.336, 8.073, 25.325], [-9.318, 6.432, 25.325], [-2.609, 6.842, 25.325], [-11.555, 8.484, 25.325], [-5.591, 5.2, 25.325], [-8.573, 10.125, 25.325]]}, "notes_on_the_results": {"warnings": ["The first layer's atoms have moved sideways against one another by 0.9 Å in rms, so that layer has turned or rearranged under the rest of the film, and the results are for that structure. In PET-MAD this placing takes 0.35 J/m² to part, against a median of 0.35 for all 16."]}, "run_times": ["search of a film's placings with PET-MAD (104 atoms): 124 s on 16 vCPUs (AMD EPYC).", "r²SCAN+rVV10 relaxation of a slab, 5 runs (32 to 104 atoms): 42 to 281 s each on 16 vCPUs (AMD EPYC).", "r²SCAN+rVV10 levels of a slab (104 atoms): 64 s on 16 vCPUs (AMD EPYC)."]}